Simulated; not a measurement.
{"formula": "La4Zr3O12", "space_group": "P1", "property": "large polarons", "method": {"name": "r²SCAN, by Fröhlich's model and Feynman's solution of it, from the band masses, the Born charges and the vibrations at Γ", "program": "dft", "known_error": "In our tests on six simple semiconductors and halides, the electrons' coupling lay within 20% of the value that follows from measurements in five (listed by Devreese, arXiv:cond-mat/0004497) and was half of it in CuCl (whose measured phonon we took from memory), and holes, edges of d or f bands and compounds of Pb, Bi or Po weren't tested."}, "notes": ["Masses are in electron masses, at the polar phonons' energy from each band edge, and α is the Fröhlich coupling. The model leaves out short-range forces, which can trap a carrier whatever its α.", "Here k is in the reciprocal vectors of the cell that is given.", "The remaining notes are on the crystal's structure and ground state.", "The gap in r²SCAN is typically 20 to 30% too narrow, by our tests."], "values": {"electron_frohlich_coupling": null, "electron_polaron_binding_meV": null, "electron_polaron_mass_m_e": null, "hole_frohlich_coupling": null, "hole_polaron_binding_meV": null, "hole_polaron_mass_m_e": null, "mean_longitudinal_polar_phonon_meV": 66}, "structure": {"cell": {"a": 6.622, "b": 6.635, "c": 6.638, "alpha": 98.03, "beta": 98.81, "gamma": 100.44}, "sites": [["La", "1a", 0, 0, 0], ["La", "1a", 0.0981, 0.2662, 0.5671], ["La", "1a", 0.4024, 0.788, 0.7201], ["La", "1a", 0.5629, 0.0938, 0.2636], ["Zr", "1a", 0.3245, 0.5352, 0.1561], ["Zr", "1a", 0.7177, 0.4068, 0.8758], ["Zr", "1a", 0.8445, 0.7008, 0.4631], ["O", "1a", 0.023, 0.3791, 0.9584], ["O", "1a", 0.1016, 0.9446, 0.6737], ["O", "1a", 0.1052, 0.5824, 0.4159], ["O", "1a", 0.275, 0.2513, 0.2676], ["O", "1a", 0.2855, 0.81, 0.0546], ["O", "1a", 0.3974, 0.4544, 0.8392], ["O", "1a", 0.5244, 0.7588, 0.4076], ["O", "1a", 0.6384, 0.0971, 0.9184], ["O", "1a", 0.663, 0.4872, 0.1846], ["O", "1a", 0.7522, 0.3183, 0.5696], ["O", "1a", 0.7701, 0.6994, 0.7692], ["O", "1a", 0.8801, 0.9529, 0.3097]], "relaxed_in": "r²SCAN", "starting_structure": "a guess, made by putting other elements into another crystal's structure, and relaxing or resizing it with learned potentials"}, "ground_state": {"method": "r²SCAN", "program": "dft", "energy_above_hull_meV_per_atom": 65, "magnetic_order": "none"}, "notes_on_the_results": {"notes": ["ε∞ is 4.44 and ε₀ is 25.6, and 1/ε∞ − 1/ε₀, as a mean over directions, is 0.186. The longitudinal polar modes that screen most lie between 49 and 81 meV.", "Electrons, at the zone-boundary point k = (−0.5, 0.5, 0.5): the conductivity mass is 1.9, and α uses ⟨√m⟩² = 2.1. Summed over the polar modes, α is 3.89, and with a mean phonon of 66 meV the length √(ħ/2mω) is 5.3 Å. The polaron is bound by 274 meV, and its mass is 5.3. By direction and band, the masses run from about 1.3 to 4.3 or more, so one mass stands for them only roughly. So heavy a carrier, with so short a length, may really be a small polaron, which this model doesn't describe. None of these numbers for the electrons counts as a value, since in r²SCAN another valley at Γ, or a flat stretch of the band, lies within 0.05 eV of their edge, and the model leaves that out.", "Holes, at the zone-boundary point k = (0.5, 0, 0): the conductivity mass is 1.9, and α uses ⟨√m⟩² = 8.3. Summed over the polar modes, α is 7.83, and with a mean phonon of 66 meV the length √(ħ/2mω) is 2.6 Å. The polaron is bound by 626 meV, and its mass is 11. With the band's anisotropy, the coupling is taken to add to the polaron's mass as α = 5.75 would in a round band. By direction and band, the masses run from about 2.6 to 54 or more, so one mass stands for them only roughly. The polaron's binding and mass are unsure, since so strongly coupled a carrier may well trap itself and hop, which a large polaron's model doesn't describe. None of these numbers for the holes counts as a value, since in some directions their band turns back short of the energy at which its mass is fitted, which can make the conductivity mass several times too light, and since in r²SCAN another valley at a point near k = (−0.32, 0.25, 0.06), or a flat stretch of the band, lies within 0.05 eV of their edge, and the model leaves that out.", "The remaining notes are on the crystal's structure and ground state.", "Another structure of this formula, one built by analogy with a form of Y₄Zr₃O₁₂, in space group P-1, lies 24 meV per atom below the crystal."]}, "run_times": {"this_property": ["r²SCAN DFPT Γ-point phonons, permittivity and Born charges with their ground state (19 atoms, 36 k-points, further k-points of its own for the field's response): 81 s on 16 vCPUs (AMD EPYC).", "r²SCAN single point with band energies, 4 runs (19 atoms, 36 k-points): from 13 s (bands at 45 k-points) to 33 s (bands at 189 k-points) on 16 vCPUs (AMD EPYC), summing to 92 s.", "r²SCAN single point with band energies, 3 runs (19 atoms, 36 k-points): from 25 s (bands at 7 k-points) to 30 s (bands at 16 k-points) on 4 vCPUs (AMD EPYC), summing to 82 s.", "Together these used 52 vCPU-minutes."]}}